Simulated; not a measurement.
{"material": "amorphous In₃₉Sn₃₈Ga₂₃ oxide", "nominal_atomic_percent": {"Ga": 8.55, "In": 14.5, "O": 62.83, "Sn": 14.13}, "how_its_cells_were_made": "The learned potential PET-MAD-S 1.6 cooled 6 melts of about 100 atoms (starting temperature 3400 to 4200 K) at 76 to 91 K/ps, with its pressure corrected to DFT's, to 45% of their starting temperature, and then to 300 K in a few ps. VASP, in r²SCAN+rVV10 without spin, then relaxed each glass's atoms and volume at 0 K. Springs kept the hot anions from pairing. So fast a quench leaves more disorder than a real glass has, and the composition may really crystallise or unmix.", "cell": "Number 5 of 6. One cell's values scatter about the glass's.", "atoms_in_the_cell": {"Ga": 8, "In": 14, "O": 61, "Sn": 14}, "structure": {"method": "A learned potential's quench, last relaxed in r²SCAN+rVV10 by our DFT code.", "cubic_cell_side_angstrom": 10.713, "positions_angstrom": {"Ga": [[9.91, 6.34, 2.4], [4.82, 9.27, 1.07], [4.03, 8.79, 4.12], [8.07, 3.82, 2.56], [3.6, 0.21, 9.1], [3.75, 8.72, 7.15], [0.93, 5.59, 10.61], [3.07, 3.87, 4.53]], "In": [[0.99, 6.86, 5.32], [7.63, 10.15, 2.73], [0.12, 2.68, 2.42], [8.5, 8.38, 5.29], [9.88, 3.71, 7.06], [0.19, 9.37, 3.05], [7.8, 1.68, 0.13], [4.73, 0.99, 6.08], [1.7, 8.65, 10.21], [8.01, 5.29, 10.35], [6.76, 5.02, 5.01], [3.33, 3.36, 0.45], [8.7, 8.64, 10.65], [9.81, 6.76, 8.06]], "O": [[1.52, 2.88, 4.08], [3.95, 2.02, 1.83], [6.57, 0.6, 4.25], [0.82, 3.12, 8.28], [10.19, 7.49, 3.87], [8.27, 4.11, 8.51], [2.66, 4.42, 6.4], [7.91, 7.1, 9.08], [2.15, 6.63, 9.68], [9.05, 0.42, 7.47], [4.29, 10.09, 2.73], [1.38, 0.32, 3.5], [8.92, 2.16, 3.24], [0.7, 0.2, 9.33], [7.84, 10.36, 9.95], [7.65, 5.65, 3.23], [9.75, 2.22, 0.4], [6.58, 0.88, 1.59], [4.12, 2.19, 4.46], [9.1, 10.29, 4.45], [0.88, 6.63, 1.5], [3.87, 4.42, 9.37], [4.66, 5.0, 4.76], [3.54, 5.27, 1.27], [5.08, 7.61, 6.13], [9.86, 4.52, 2.43], [3.61, 7.88, 0.74], [7.47, 3.68, 0.82], [5.83, 5.23, 7.31], [2.65, 9.44, 8.48], [6.54, 8.78, 1.12], [7.83, 6.54, 6.14], [10.22, 2.11, 5.75], [2.65, 1.53, 6.73], [1.5, 9.49, 1.36], [7.93, 3.48, 5.93], [2.14, 5.5, 3.97], [6.03, 6.1, 0.4], [2.23, 8.18, 3.78], [4.8, 7.43, 8.67], [10.43, 8.49, 9.3], [7.29, 9.04, 7.08], [1.32, 3.86, 0.21], [3.88, 9.84, 5.59], [7.17, 8.33, 3.67], [3.85, 10.52, 0.16], [2.58, 7.25, 6.65], [6.51, 3.43, 3.49], [8.58, 6.88, 1.17], [10.05, 5.61, 9.78], [10.64, 5.54, 6.58], [5.02, 10.49, 7.98], [1.45, 1.66, 1.14], [6.85, 1.34, 6.58], [10.19, 8.23, 6.62], [2.93, 1.9, 9.51], [4.79, 2.79, 7.27], [0.95, 10.21, 6.08], [6.67, 1.85, 9.13], [4.69, 7.33, 3.1], [9.35, 9.65, 1.67]], "Sn": [[10.63, 9.97, 7.73], [1.29, 1.25, 5.3], [5.52, 1.82, 3.03], [6.61, 7.03, 2.2], [6.55, 7.23, 7.58], [4.04, 5.89, 6.43], [7.15, 0.04, 8.13], [6.67, 3.25, 7.66], [2.67, 0.34, 1.88], [2.9, 3.17, 7.92], [4.17, 6.29, 10.23], [8.38, 1.42, 5.13], [0.64, 2.05, 10.0], [2.77, 6.69, 2.46]]}}, "density": {"method": "The volume that VASP's r²SCAN+rVV10 gave after the learned potential's quench.", "known_error": "It was 4% from the measured density (root mean square) in 45 oxide glasses and dense films.", "g_per_cm3": 6.49}, "thermal_conductivity": {"method": "Calculated by the harmonic theory of Allen and Feldman, in r²SCAN+rVV10 without spin, by our plane-wave PAW DFT code. That relaxed the cell's atoms again at its volume, to 0.003 eV/Å, and found its force constants by perturbation theory, at 500 eV and Γ. They were interpolated to 4×4×4 wavevectors, with the long-ranged forces of the Born charges. A mode's diffusivity sums its couplings to the others by the heat flux, and we gave that sum's delta function a Gaussian's standard deviation of 1.1 meV, which is four spacings of the lower half of the modes. The modes have Bose–Einstein statistics, and the structure is frozen at every temperature. Anharmonicity, the long free paths of sound waves, any electrons' heat and a film's interfaces are left out.", "known_error": "It usually reads low, and it failed its check on films. For about 55 bulk oxide glasses at room temperature, it gave a median 0.8 of the measured value, and 0.65 to 1.1 for eight in ten. About a quarter of those were measured as diffusivities, which we multiplied by our own heat capacities. For 19 oxide and nitride films the median was 0.8 too, but that range was 0.5 to 1.6, and it predicted the changes between one laboratory's films no better than assuming none. In–Zn and In–Ga–Zn oxides read 0.45 to 0.75, and no oxide of Hf or Zr could be checked. Other temperatures are nearly unchecked, and the cold values can be much lower still, as Si₃N₄'s was at 100 K.", "cautions": ["Some of these results are doubtful; see the notes after them."], "at_300_k_w_per_m_k": 0.814, "along_x_y_and_z_at_300_k_w_per_m_k": [0.754, 0.849, 0.84], "by_temperature_w_per_m_k": {"100 K": 0.46, "150 K": 0.6, "200 K": 0.698, "250 K": 0.766, "300 K": 0.814, "400 K": 0.873, "500 K": 0.905, "600 K": 0.924}, "notes_on_the_results": {"cautions": ["In this cell, some interpolated modes away from Γ are imaginary, and are left out."]}}, "dielectric_response": {"method": "Perturbation theory in r²SCAN+rVV10 by our DFT code, on a shifted 2×2×2 mesh, with the ions' part from the harmonic modes at Γ. One soft mode can dominate that part in a cell.", "known_error": "These weren't themselves checked against measurements. In 356 oxide cells both constants were a median 2% above those of a method in VASP, whose static constant erred by about 25% against measured oxides. That one was 1.6 to 1.8 times too high for five of nine films with much La or Zr, and only 0.4 to 0.6 of the four highest measured constants, those of Nb₂O₅, SrTa₂O₆, LaLuO₃ and a bismuth borate.", "electronic_dielectric_constant": 4.22, "static_dielectric_constant": 16.7, "mean_born_charges_e": {"Ga": 3.04, "In": 3.36, "O": -2.09, "Sn": 4.01}}, "run_times": ["r²SCAN+rVV10 relaxation, perturbation theory with a field and Allen–Feldman sums in our DFT code (97 atoms): 562 s on 16 vCPUs (AMD EPYC)."]}